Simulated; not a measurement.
{"material": "amorphous SiO₂/largely crystalline HfO₂ with an oxide layer of 50% Pm and 50% Sm, at 10.9×10¹⁴ cations/cm²", "family": "thinner and thicker dipole layers between amorphous silica and largely crystalline hafnia", "design": {"dopant": "Pm", "codopant": "Sm", "share": 50, "cations": 12}, "added_cations_1e14_per_cm2": {"Pm": 5.44, "Sm": 5.44}, "method": "Learned potentials made this structure. NEP89 quenched the two films, and PET-MAD relaxed them, and then, with every mass set to 25 u, melted the middle of the stack at 5000 K, held it at 3200 K for 4.5 ps, cooled it to 1400 K in 9 ps and then to 100 K, and relaxed it. r²SCAN in our DFT code at 500 eV (PAW, Γ point, dipole correction) then relaxed it for up to 12 steps, towards 0.12 eV/Å. Atoms tagged 0 stayed where the potentials put them, and those tagged 2 moved as one body. The undoped stacks' and crystalline oxides' values were calculated beforehand in our DFT code, with the same PAW files. A threshold shift is the vacuum step of a blank, which is the same stack with a layer of HfO₂, less this stack's. The learned potential is poor for open 4f shells, so it melted La in place of Pm, and only the DFT relaxation tells the two apart. There Pm is trivalent, with its 4f electrons held in the core, so their levels are left out of the gap. The learned potential is poor for open 4f shells, so it melted Y in place of Sm, and only the DFT relaxation tells the two apart. There Sm is trivalent, with its 4f electrons held in the core, so their levels are left out of the gap. The blank's layer has as many cations as this one. What HSE06 adds to the blank is taken from a blank with eight. No cell was tested for whether bonds still join the silica to the hafnia.", "check_against_measurements": "At this dose the method failed its check. With La, Al and Y, mean shifts from the blank were 0.37 V off, where predicting no shift gives 0.29, though the three came out in the measured order. From the stack with no layer, which wasn't the check's zero, they were 0.20 V off. The measured values were interpolated or scaled from other doses, and the other elements and quantities are unchecked at this one. No measured shift was compared for Pm. No measured shift was compared for Sm.", "limits": "There is no silicon channel, gate metal or fixed charge, and the layer was put at the interface by hand. The potentials have no explicit long-range electrostatics. PET-MAD's energies favour large dipoles more than r²SCAN's do, so it probably exaggerates differences between layers. The slab's free faces can set its gap. The melt's height is fixed by an assumed volume for each oxide, which the added thickness mostly repeats.", "note": "This is one small glass. Its step scatters from glass to glass by 0.6 to 1.2 V, depending on the layer, so only the mean of many is a prediction. A state's shares are as our DFT code divides it among the atoms, and another division would give other shares.", "caution": "Some of these results are doubtful; see the notes after them.", "zero_of_the_shifts": "The blank only adds HfO₂ to HfO₂, which should shift nothing, yet its vacuum step lies 0.41 ± 0.05 V from that of the stack with no layer, for an unknown cause. So the zero of these shifts is unsure by about that much, and those from the blank were mostly more negative than the measured ones.", "threshold_shift_of_all_cells_V": {"mean": -0.766, "standard_error": 0.071, "cells": 128, "mean_from_the_stack_with_no_layer": -0.356}, "r2SCAN": {"vacuum_step_hafnia_less_silica_eV": -0.623, "slab_gap_eV": 4.241, "highest_filled_state_shares": {"O": 0.95, "Si": 0.0, "Hf": 0.04, "Pm": 0.01, "Sm": 0.01}, "lowest_empty_state_shares": {"O": 0.63, "Si": 0.13, "Hf": 0.05, "Pm": 0.17, "Sm": 0.03}, "threshold_shift_V": -0.662, "largest_force_left_eV_per_angstrom": 0.405, "dopants": {"Pm": {"effective_coordination_number": 5.3, "oxygen_bond_angstrom": 2.399, "share_of_its_oxygens_on_Si": 0.4, "share_of_its_oxygens_on_Hf": 0.48}, "Sm": {"effective_coordination_number": 5.92, "oxygen_bond_angstrom": 2.338, "share_of_its_oxygens_on_Si": 0.23, "share_of_its_oxygens_on_Hf": 0.7}}, "Si_O_Si_bridges": 43, "oxygens_on_one_Si": 10, "O_O_bonds": 0}, "structure_from_the_learned_potentials": {"cell_angstrom": [10.5, 10.5, 31.0], "elements": "O O Si Si Si Si O Si O O O Si O O O O O O O O Si Si Si Si O O O O O O O Si O O O O O O Si O Si O O O Si Si Si Si O O Si Si Si O O O Si O O O O O O Si Si Si O O O O O O Hf O O O Hf O Hf O O Hf Hf O Hf O O O O Hf O Hf Hf O O O O O O O O O O O O O O O O Hf O O Hf Hf O Hf O O O O Hf Hf Hf O Hf Hf Hf Hf O O O O O O Hf O O O O Hf Hf O O Hf O O Pm Pm O Sm O O O Sm O O Sm O Sm Sm O O Pm O O Pm O O Sm O O Pm O Pm", "tags": "010000111110011101010010010000100010011011011011111011111011000100110000112111222221222122211122112221212111111212222112121212211211222112112121111111111111111111111111111111", "positions_angstrom": [[1.488, 1.186, 7.092], [3.647, 1.458, 10.062], [5.208, 3.607, 6.437], [2.001, 6.512, 8.658], [0.108, 1.765, 7.787], [2.524, 10.424, 6.867], [6.818, 4.069, 10.175], [9.657, 0.621, 13.435], [3.163, 4.956, 12.711], [0.08, 9.723, 13.72], [8.676, 5.741, 11.255], [10.142, 4.735, 8.087], [2.964, 9.984, 8.385], [8.945, 8.49, 10.691], [4.138, 9.398, 10.432], [8.1, 0.476, 13.821], [0.076, 7.246, 5.293], [7.65, 7.41, 12.796], [6.92, 10.474, 6.305], [5.144, 6.572, 12.278], [5.449, 0.636, 6.639], [6.545, 5.991, 6.578], [4.577, 5.043, 11.953], [3.738, 6.014, 6.302], [5.057, 3.62, 8.053], [4.545, 4.98, 10.301], [7.717, 6.801, 5.822], [5.443, 2.107, 5.96], [2.614, 6.814, 5.469], [1.752, 9.341, 5.935], [2.262, 7.446, 9.991], [5.653, 4.68, 9.116], [9.348, 0.839, 7.278], [1.266, 7.563, 7.661], [6.485, 8.11, 10.589], [9.539, 5.99, 7.266], [3.376, 6.123, 7.886], [1.836, 10.253, 10.925], [8.377, 4.326, 10.523], [9.103, 8.836, 6.408], [2.624, 8.807, 10.859], [0.058, 1.735, 9.4], [10.342, 3.314, 7.307], [9.783, 0.75, 11.796], [5.5, 3.913, 14.474], [9.23, 7.217, 6.222], [2.636, 1.156, 11.34], [6.145, 7.835, 12.16], [2.246, 8.304, 12.407], [9.0, 4.382, 9.083], [10.348, 2.001, 10.981], [4.172, 0.146, 9.264], [0.833, 8.342, 13.303], [7.036, 3.574, 14.964], [9.271, 3.205, 11.296], [10.276, 7.304, 12.597], [8.919, 7.268, 11.735], [7.96, 9.428, 8.502], [1.407, 2.272, 11.513], [7.044, 0.07, 10.927], [6.523, 4.466, 6.011], [3.907, 4.44, 5.874], [3.986, 0.092, 6.119], [7.591, 9.297, 10.119], [1.427, 7.761, 6.045], [8.323, 10.082, 7.076], [3.522, 1.188, 12.672], [5.553, 3.943, 12.767], [5.176, 6.732, 6.111], [1.083, 5.178, 8.697], [6.45, 5.825, 8.229], [5.37, 0.556, 8.258], [7.705, 1.652, 21.521], [1.918, 3.39, 18.693], [7.543, 4.268, 23.885], [7.369, 8.244, 19.668], [3.919, 1.729, 21.566], [9.234, 5.582, 22.011], [7.543, 8.048, 25.264], [0.548, 6.802, 23.682], [4.043, 4.273, 23.894], [5.794, 5.384, 24.168], [4.041, 8.051, 25.269], [2.321, 8.155, 21.793], [5.793, 0.14, 24.176], [0.543, 4.272, 23.894], [9.293, 1.502, 25.656], [7.356, 3.345, 20.541], [2.292, 1.507, 25.664], [4.043, 2.803, 25.288], [5.793, 1.504, 25.654], [0.561, 7.034, 21.495], [7.472, 7.039, 21.498], [2.083, 10.237, 18.102], [2.293, 9.2, 25.701], [2.293, 3.952, 25.707], [6.088, 2.822, 17.87], [9.367, 8.308, 17.899], [9.289, 3.948, 25.706], [0.546, 9.526, 23.884], [4.035, 1.554, 23.701], [7.639, 0.544, 19.881], [2.292, 6.757, 25.647], [4.088, 7.936, 15.71], [7.542, 1.55, 23.699], [9.554, 2.866, 21.574], [3.892, 0.616, 19.933], [5.808, 5.71, 21.879], [0.563, 5.44, 20.052], [7.75, 7.067, 17.959], [5.287, 5.485, 14.868], [4.031, 6.802, 23.683], [1.005, 1.564, 18.051], [0.545, 8.05, 25.269], [5.795, 9.196, 25.696], [2.293, 0.146, 24.182], [7.543, 9.522, 23.878], [5.784, 8.272, 21.709], [1.922, 7.02, 17.411], [4.041, 9.527, 23.884], [2.285, 9.639, 20.228], [0.543, 2.803, 25.288], [5.696, 9.022, 15.656], [9.294, 6.752, 25.636], [0.526, 1.575, 21.694], [9.293, 5.383, 24.168], [2.293, 5.39, 24.173], [4.089, 7.084, 21.544], [5.797, 0.817, 21.92], [5.796, 3.949, 25.707], [2.338, 5.629, 22.037], [2.298, 0.331, 22.017], [5.791, 6.755, 25.634], [0.545, 1.554, 23.701], [7.543, 2.801, 25.284], [4.307, 3.366, 20.546], [9.312, 0.359, 22.042], [9.292, 9.193, 25.694], [0.614, 0.646, 19.938], [9.202, 4.357, 20.29], [9.294, 0.14, 24.177], [1.807, 4.806, 15.344], [7.541, 6.796, 23.68], [2.484, 4.405, 20.365], [5.542, 0.436, 15.192], [5.874, 6.238, 17.959], [8.115, 2.407, 16.967], [7.673, 5.877, 14.841], [7.254, 7.797, 16.011], [5.834, 4.535, 19.478], [9.889, 0.773, 17.276], [8.752, 5.594, 16.846], [10.418, 1.824, 14.179], [9.288, 9.493, 19.856], [3.917, 8.458, 19.854], [5.682, 8.967, 13.228], [5.773, 9.782, 19.996], [3.829, 5.856, 19.802], [6.107, 0.616, 12.927], [3.082, 6.339, 14.5], [2.099, 1.842, 16.397], [9.265, 8.066, 21.569], [2.06, 2.792, 14.176], [9.681, 3.338, 18.503], [4.369, 2.945, 15.046], [0.683, 8.946, 16.719], [0.738, 8.386, 19.906], [1.272, 7.687, 14.695], [4.014, 7.397, 17.943], [2.076, 2.864, 21.621], [5.376, 9.475, 17.598], [0.703, 5.132, 17.329], [7.864, 5.79, 19.718], [4.362, 1.455, 17.006]]}, "structure_after_r2SCAN": {"cell_angstrom": [10.5, 10.5, 31.0], "elements": "O O Si Si Si Si O Si O O O Si O O O O O O O O Si Si Si Si O O O O O O O Si O O O O O O Si O Si O O O Si Si Si Si O O Si Si Si O O O Si O O O O O O Si Si Si O O O O O O Hf O O O Hf O Hf O O Hf Hf O Hf O O O O Hf O Hf Hf O O O O O O O O O O O O O O O O Hf O O Hf Hf O Hf O O O O Hf Hf Hf O Hf Hf Hf Hf O O O O O O Hf O O O O Hf Hf O O Hf O O Pm Pm O Sm O O O Sm O O Sm O Sm Sm O O Pm O O Pm O O Sm O O Pm O Pm", "tags": "010000111110011101010010010000100010011011011011111011111011000100110000112111222221222122211122112221212111111212222112121212211211222112112121111111111111111111111111111111", "positions_angstrom": [[1.488, 1.186, 7.092], [3.616, 1.478, 10.001], [5.208, 3.607, 6.437], [2.001, 6.512, 8.658], [0.108, 1.765, 7.787], [2.524, 10.424, 6.867], [6.827, 4.036, 10.123], [9.782, 0.508, 13.52], [3.214, 4.789, 12.617], [0.285, 9.678, 13.705], [8.701, 5.579, 11.422], [10.142, 4.735, 8.087], [2.964, 9.984, 8.385], [8.956, 8.306, 10.567], [4.173, 9.409, 10.408], [8.264, 0.291, 14.054], [0.076, 7.246, 5.293], [7.647, 7.356, 12.706], [6.92, 10.474, 6.305], [5.147, 6.54, 12.232], [5.449, 0.636, 6.639], [6.545, 5.991, 6.578], [4.605, 4.993, 11.874], [3.738, 6.014, 6.302], [5.057, 3.62, 8.053], [4.537, 5.018, 10.237], [7.717, 6.801, 5.822], [5.443, 2.107, 5.96], [2.614, 6.814, 5.469], [1.752, 9.341, 5.935], [2.285, 7.452, 9.962], [5.653, 4.68, 9.116], [9.348, 0.839, 7.278], [1.266, 7.563, 7.661], [6.482, 8.052, 10.472], [9.539, 5.99, 7.266], [3.376, 6.123, 7.886], [1.836, 10.241, 10.847], [8.37, 4.251, 10.541], [9.103, 8.836, 6.408], [2.658, 8.815, 10.805], [0.041, 1.685, 9.403], [10.342, 3.314, 7.307], [9.803, 0.668, 11.876], [5.681, 3.717, 14.241], [9.23, 7.217, 6.222], [2.62, 1.143, 11.277], [6.156, 7.804, 12.047], [2.322, 8.298, 12.33], [9.052, 4.446, 9.149], [10.316, 1.9, 10.993], [4.172, 0.146, 9.264], [0.926, 8.27, 13.212], [7.237, 3.244, 14.458], [9.178, 3.051, 11.272], [10.319, 7.295, 12.509], [8.941, 7.174, 11.7], [7.96, 9.428, 8.502], [1.37, 2.225, 11.512], [7.2, 0.01, 10.896], [6.523, 4.466, 6.011], [3.907, 4.44, 5.874], [3.986, 0.092, 6.119], [7.63, 9.212, 10.084], [1.427, 7.761, 6.045], [8.323, 10.082, 7.076], [3.538, 1.162, 12.575], [5.613, 3.846, 12.535], [5.176, 6.732, 6.111], [1.083, 5.178, 8.697], [6.45, 5.825, 8.229], [5.37, 0.556, 8.258], [8.394, 1.453, 21.025], [2.543, 3.184, 18.158], [8.214, 4.06, 23.355], [8.037, 8.04, 19.051], [4.571, 1.561, 21.054], [9.868, 5.322, 21.478], [8.215, 7.841, 24.734], [1.219, 6.594, 23.152], [4.714, 4.066, 23.364], [6.465, 5.176, 23.638], [4.712, 7.844, 24.74], [2.96, 7.962, 21.294], [6.465, -0.068, 23.646], [1.214, 4.065, 23.364], [9.964, 1.295, 25.127], [8.035, 3.14, 20.057], [2.963, 1.3, 25.134], [4.714, 2.596, 24.758], [6.464, 1.297, 25.124], [1.265, 6.838, 20.949], [8.127, 6.8, 20.962], [2.824, 10.043, 17.643], [2.964, 8.992, 25.171], [2.964, 3.744, 25.177], [6.655, 2.39, 17.329], [10.236, 7.54, 17.404], [9.961, 3.74, 25.176], [1.217, 9.319, 23.354], [4.707, 1.347, 23.171], [8.349, 0.407, 19.376], [2.963, 6.55, 25.118], [4.672, 7.869, 15.258], [8.213, 1.342, 23.169], [10.241, 2.646, 21.039], [4.525, 0.503, 19.388], [6.476, 5.499, 21.402], [1.185, 5.227, 19.502], [8.345, 6.817, 17.425], [5.574, 5.258, 14.722], [4.702, 6.595, 23.154], [1.331, 1.502, 17.611], [1.216, 7.842, 24.739], [6.466, 8.988, 25.166], [2.964, -0.062, 23.652], [8.214, 9.315, 23.348], [6.493, 8.036, 21.176], [2.611, 6.706, 16.76], [4.712, 9.319, 23.354], [2.977, 9.48, 19.704], [1.214, 2.595, 24.759], [6.245, 8.973, 15.223], [9.965, 6.545, 25.106], [1.209, 1.365, 21.182], [9.964, 5.176, 23.638], [2.964, 5.182, 23.643], [4.758, 6.862, 21.034], [6.458, 0.648, 21.401], [6.467, 3.742, 25.177], [2.973, 5.429, 21.496], [2.977, 0.139, 21.498], [6.462, 6.548, 25.105], [1.216, 1.347, 23.172], [8.214, 2.593, 24.755], [4.934, 3.184, 20.045], [9.998, 0.142, 21.52], [9.963, 8.985, 25.164], [1.298, 0.47, 19.417], [9.835, 4.139, 19.81], [9.966, -0.068, 23.647], [1.866, 4.546, 15.119], [8.212, 6.588, 23.15], [3.12, 4.192, 19.804], [5.743, 0.378, 14.945], [6.501, 5.943, 17.368], [8.591, 1.982, 16.249], [7.866, 5.602, 14.512], [7.768, 7.641, 15.594], [6.487, 4.184, 18.81], [10.349, 0.22, 17.041], [9.114, 5.202, 16.284], [10.411, 1.79, 14.267], [9.969, 9.302, 19.232], [4.584, 8.279, 19.432], [5.802, 9.052, 12.988], [6.452, 9.648, 19.468], [4.475, 5.657, 19.308], [6.182, 0.827, 12.806], [3.263, 6.206, 14.465], [2.398, 1.438, 15.943], [9.948, 7.807, 20.995], [2.227, 2.656, 14.062], [10.325, 2.983, 17.881], [4.541, 2.779, 14.819], [1.348, 8.77, 16.474], [1.487, 8.174, 19.297], [1.389, 7.534, 14.538], [4.662, 7.203, 17.478], [2.72, 2.68, 21.098], [5.948, 9.376, 17.166], [0.92, 5.174, 16.991], [8.509, 5.556, 19.185], [4.664, 1.148, 16.768]]}, "notes_on_the_results": {"known_limit": "Where our DFT code holds a lanthanide's 4f shell in the core, it uses pslibrary's PAW files with an added f projector. That projector was set by agreement with VASP, so a repeat in VASP isn't wholly independent. "}, "run_times": ["melt and quench of 2 cells with the learned potential PET-MAD, 64 runs (174 atoms): 3,325 to 5,804 s each on 4 vCPUs (AMD EPYC, Intel Xeon).", "r²SCAN relaxation in our DFT code, 128 runs (174 atoms): 193 to 1,130 s each on 16 vCPUs (AMD EPYC, Intel Xeon).", "HSE06 single point in our DFT code, 4 runs (174 atoms): 570 to 1,102 s each on 16 vCPUs (AMD EPYC, Intel Xeon)."]}